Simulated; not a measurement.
{"formula": "KB3O5", "space_group": "C2/c", "property": "phonon spectrum", "method": {"name": "harmonic phonons by finite displacements in r²SCAN", "program": "The DFT code for the forces and phonopy 4.13 for the interpolation, with our own scripts for the force constants and sums", "known_error": "In our tests of r²SCAN on insulators without moments, the highest optical frequency at Γ, without any longitudinal shift, was typically 1.3% from the measured one (91 crystals) and the entropy at 298 K 1.2% (62), with nine in ten within about 6 and 4%, but one soft polar mode was 30% too low."}, "notes": ["The force constants are from frozen waves at 6 distinct wavevectors, on a superlattice that is at least 13 Å across.", "The LO–TO splitting is from Born charges and ε∞ found by perturbation theory with r²SCAN.", "The optical frequencies at Γ are without the shift of the longitudinal modes.", "The sums over the modes are given whether or not the crystal survives to each temperature, and leave out anharmonicity and thermal expansion.", "An instability between the calculated wavevectors could be missed, as could a weak one to a uniform strain.", "The Debye temperature is that of a Debye spectrum with the same mean frequency, and can lie far from the usual one, which rests on the sound waves.", "The dispersion's lines are in the reciprocal axes of the conventional cell, and run from Γ up to the wave that doubles the primitive cell. A point with * is interpolated, which is least sure for the lowest branches, and can make a real mode imaginary. At ζ = 0 the longitudinal modes have their shift for that direction. Only the lowest and the highest modes are listed, and … stands for the rest.", "Wavevectors q are in the reciprocal axes of the conventional cell.", "The remaining notes are on the crystal's structure and ground state.", "The gap in r²SCAN is typically 20 to 30% too narrow, by our tests."], "structure": {"cell": {"a": 9.624, "b": 8.777, "c": 9.083, "beta": 104.3}, "sites": [["K", "8f", 0.0796, 0.1622, 0.4426], ["B", "8f", 0.0762, 0.4584, 0.9358], ["B", "8f", 0.1738, 0.2426, 0.8178], ["B", "8f", 0.2078, 0.4981, 0.2394], ["O", "8f", 0.0811, 0.4857, 0.1013], ["O", "8f", 0.0867, 0.2981, 0.9052], ["O", "8f", 0.166, 0.4473, 0.3737], ["O", "8f", 0.1761, 0.0886, 0.7955], ["O", "8f", 0.2478, 0.1594, 0.247]], "relaxed_in": "r²SCAN", "starting_structure": "a calculated one from the Materials Project"}, "values": {"has_imaginary_modes": false, "highest_frequency_cm-1": 1470, "optical_frequencies_at_gamma_cm-1": [65, 78, 81, 100, 110, 114, 114, 124, 127, 135, 136, 154, 163, 171, 173, 177, 186, 198, 207, 213, 245, 253, 257, 264, 293, 299, 300, 313, 313, 317, 319, 339, 367, 373, 384, 384, 422, 473, 473, 485, 488, 497, 504, 506, 527, 541, 573, 576, 580, 598, 611, 618, 649, 656, 667, 668, 678, 679, 698, 701, 705, 725, 730, 747, 752, 762, 762, 776, 789, 836, 837, 842, 844, 856, 879, 905, 954, 961, 961, 964, 990, 992, 1000, 1014, 1014, 1047, 1050, 1071, 1106, 1124, 1137, 1167, 1179, 1188, 1205, 1205, 1218, 1330, 1332, 1339, 1340, 1370, 1384, 1421, 1425], "highest_longitudinal_frequency_at_gamma_cm-1": 1464, "frequencies_at_zone_boundary_cm-1": {"q = (1, 0, 0)": [46, 53, 72, 90, 94, 104, 106, 107, 114, 125, 128, 136, 143, 144, 147, 153, 157, 164, 173, 196, 209, 226, 230, 238, 239, 250, 265, 268, 279, 302, 303, 304, 326, 338, 345, 350, 357, 376, 441, 444, 454, 462, 478, 494, 494, 496, 512, 539, 545, 552, 573, 575, 620, 622, 623, 636, 638, 656, 665, 670, 685, 696, 704, 715, 715, 727, 729, 755, 756, 764, 780, 792, 800, 830, 860, 865, 899, 903, 947, 951, 958, 968, 989, 997, 998, 1009, 1018, 1030, 1032, 1044, 1056, 1085, 1105, 1172, 1177, 1182, 1191, 1203, 1212, 1249, 1330, 1341, 1342, 1364, 1367, 1400, 1429, 1456], "q = (1/2, 1/2, 0)": [54, 66, 66, 78, 92, 94, 107, 115, 119, 123, 127, 131, 145, 155, 156, 160, 168, 178, 194, 203, 209, 226, 236, 240, 242, 242, 251, 268, 277, 292, 297, 309, 310, 318, 343, 359, 376, 402, 408, 416, 453, 460, 472, 486, 495, 526, 527, 528, 532, 562, 587, 598, 606, 617, 624, 633, 645, 655, 663, 678, 678, 690, 698, 700, 718, 730, 736, 758, 762, 771, 772, 774, 817, 836, 854, 859, 894, 925, 931, 943, 949, 960, 981, 994, 997, 1002, 1010, 1018, 1026, 1059, 1112, 1114, 1120, 1164, 1168, 1177, 1191, 1198, 1216, 1227, 1325, 1340, 1342, 1345, 1393, 1399, 1438, 1446], "q = (1/2, 1/2, 1/2)": [55, 70, 78, 97, 98, 109, 113, 115, 122, 124, 130, 133, 147, 150, 153, 156, 161, 171, 177, 187, 212, 217, 226, 246, 260, 264, 268, 269, 275, 290, 296, 309, 317, 320, 337, 346, 366, 385, 408, 413, 450, 467, 478, 483, 491, 512, 536, 538, 545, 564, 580, 590, 596, 618, 632, 634, 637, 645, 665, 676, 679, 693, 698, 713, 728, 732, 752, 754, 765, 765, 789, 795, 797, 804, 842, 876, 890, 914, 937, 938, 956, 961, 988, 993, 996, 1008, 1010, 1022, 1038, 1042, 1111, 1118, 1127, 1165, 1170, 1173, 1197, 1204, 1205, 1220, 1323, 1337, 1345, 1350, 1390, 1404, 1409, 1470], "q = (0, 0, 1/2)": [61, 61, 78, 78, 84, 84, 109, 109, 127, 127, 131, 131, 134, 134, 139, 139, 158, 158, 171, 171, 209, 209, 230, 230, 269, 269, 282, 282, 291, 291, 315, 315, 328, 328, 335, 335, 379, 379, 404, 404, 462, 462, 486, 486, 499, 499, 522, 522, 563, 563, 581, 581, 611, 611, 622, 622, 652, 652, 679, 679, 690, 690, 722, 722, 734, 734, 750, 750, 771, 771, 792, 792, 815, 815, 852, 852, 881, 881, 936, 936, 962, 962, 989, 989, 991, 991, 1038, 1038, 1060, 1060, 1093, 1093, 1138, 1138, 1182, 1182, 1191, 1191, 1212, 1212, 1333, 1333, 1351, 1351, 1380, 1380, 1424, 1424], "q = (1, 0, 1/2)": [64, 64, 78, 78, 92, 92, 117, 117, 124, 124, 134, 134, 145, 145, 155, 155, 162, 162, 176, 176, 212, 212, 231, 231, 262, 262, 266, 266, 295, 295, 303, 303, 324, 324, 346, 346, 359, 359, 428, 428, 465, 465, 480, 480, 518, 518, 531, 531, 540, 540, 577, 577, 592, 592, 633, 633, 655, 655, 677, 677, 692, 692, 700, 700, 726, 726, 758, 758, 767, 767, 788, 788, 805, 805, 843, 843, 912, 912, 930, 930, 969, 969, 999, 999, 1012, 1012, 1020, 1020, 1042, 1042, 1058, 1058, 1150, 1150, 1182, 1182, 1194, 1194, 1231, 1231, 1333, 1333, 1345, 1345, 1396, 1396, 1442, 1442]}, "dispersion_cm-1": {"(ζ, 0, 0)": {"ζ = 0": [0, 0, 0, 78, 80, 81, 107, 110, 114, 114, 124, 127, 135, 135, 154, 163, 171, "…", 1369, 1370, 1384, 1421, 1431], "ζ = 1/2*": [58, 59, 70, 78, 85, 101, 108, 112, 118, 121, 123, 126, 132, 136, 155, "…", 1366, 1370, 1388, 1428, 1443], "ζ = 1": [46, 53, 72, 90, 94, 104, 106, 107, 114, 125, 128, 136, 143, 144, 147, "…", 1364, 1367, 1400, 1429, 1456]}, "(0, ζ, 0)": {"ζ = 0": [0, 0, 0, 65, 78, 87, 100, 110, 114, 114, 127, 130, 135, 142, 154, 163, 171, "…", 1358, 1370, 1421, 1425, 1464], "ζ = 1/2*": [44, 63, 87, 90, 94, 100, 100, 117, 119, 121, 124, 129, 139, 149, 156, "…", 1343, 1400, 1412, 1413, 1462], "ζ = 1": [46, 53, 72, 90, 94, 104, 106, 107, 114, 125, 128, 136, 143, 144, 147, "…", 1364, 1367, 1400, 1429, 1456]}, "(0, 0, ζ)": {"ζ = 0": [0, 0, 0, 74, 78, 81, 110, 114, 114, 115, 124, 127, 135, 135, 154, 163, 171, "…", 1365, 1370, 1384, 1421, 1427], "ζ = 1/4*": [39, 40, 69, 74, 76, 85, 97, 114, 115, 123, 125, 129, 135, 136, 149, "…", 1359, 1375, 1383, 1422, 1426], "ζ = 1/2": [61, 61, 78, 78, 84, 84, 109, 109, 127, 127, 131, 131, 134, 134, 139, 139, 158, 158, 171, 171, 209, 209, 230, 230, 269, 269, 282, 282, 291, 291, "…", 1212, 1212, 1333, 1333, 1351, 1351, 1380, 1380, 1424, 1424]}}, "density_of_states": {"bin_width_cm-1": 100, "percent_of_modes": [5, 14, 10, 7, 6, 7, 9, 9, 5, 7, 6, 6, 3, 5, 2]}, "mean_frequency_cm-1": 634, "mean_frequency_by_element_cm-1": {"K": 125, "B": 876, "O": 590}, "debye_temperature_of_the_mean_frequency_K": 1216, "widest_gap_cm-1": 74, "branch_groups": [{"branches": 100, "range_cm-1": [0, 1249], "kinetic_energy_percent": {"O": 58, "B": 30, "K": 12}}, {"branches": 8, "range_cm-1": [1323, 1470], "kinetic_energy_percent": {"B": 72, "O": 28}}], "zero_point_energy_meV_per_atom": 117.9, "vibrational_free_energy_meV_per_atom": {"50 K": 118, "100 K": 117, "200 K": 111, "298 K": 100, "600 K": 41, "1000 K": -84}, "vibrational_entropy_J_per_K_mol_atoms": {"50 K": 0.9, "100 K": 3.2, "200 K": 8.1, "298 K": 12.6, "600 K": 24.3, "1000 K": 35.3}, "isochoric_heat_capacity_J_per_K_mol_atoms": {"50 K": 2.0, "100 K": 4.9, "200 K": 9.5, "298 K": 13.3, "600 K": 19.9, "1000 K": 22.8}, "isochoric_specific_heat_at_298_K_J_per_g_K": 0.789, "mean_on_site_force_constant_N_per_m": {"K": 42, "B": 571, "O": 438}, "rms_displacement_along_one_axis_at_298_K_Å": {"K": 0.137, "B": 0.075, "O": 0.086}, "rms_displacement_along_one_axis_at_0_K_Å": {"K": 0.063, "B": 0.051, "O": 0.054}, "rms_displacement_by_axis_at_298_K_Å": {"K": {"a": 0.13, "b": 0.129, "c": 0.133}, "B": {"a": 0.077, "b": 0.069, "c": 0.073}, "O": {"a": 0.085, "b": 0.078, "c": 0.086}}}, "measured": ["Measured on K2B6O10 (phase not stated): heat capacity 261.92 J/(mol K) (single crystal, 298.15 K, from enthalpy measurements).", "Measured on K2B6O10 (phase not stated): heat capacity 261.92 J/(mol K), or 14.551 J/(K·mol of atoms) (single crystal, 298.15 K, from enthalpy measurements).", "Measured on K2B6O10 (phase not stated): standard entropy 251 J/(mol K)."], "ground_state": {"method": "r²SCAN", "program": "dft", "energy_above_hull_meV_per_atom": 5, "magnetic_order": "none"}, "notes_on_the_results": {"notes": ["The zone's boundary is listed only where a wave doubles the cell. The softest mode there has 56% of its kinetic energy on O, 30% on K and 14% on B. O moves furthest."]}, "run_times": {"this_property": ["r²SCAN single point (36 atoms, 32 k-points): 18 s on 4 vCPUs (AMD EPYC).", "r²SCAN single point, 246 runs: from 7 s (36 atoms, 32 k-points) to 36 s (72 atoms, 16 k-points) on 16 vCPUs, summing to 65 min.", "r²SCAN DFPT permittivity and Born charges with their ground state (36 atoms, 30 k-points, further k-points of its own for the field's response): 22 s on 16 vCPUs (AMD EPYC).", "phonopy, phonon spectrum and thermal properties from given force constants (36 atoms): 15 s on 4 vCPUs (AMD EPYC).", "phonopy, phonon density of states from given force constants (36 atoms): 6 s on 4 vCPUs (AMD EPYC).", "phonopy, phonon dispersion from given force constants (36 atoms): 3 s on 4 vCPUs (AMD EPYC).", "Together these used 17 vCPU-hours."]}}